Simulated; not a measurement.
{"material": "amorphous Ti₀.₇Hf₀.₃O₂ on InP", "family": "amorphous insulators on silicon, germanium and other cubic channels", "design": {"channel": "InP", "host": "Ti", "guest": "Hf", "share": 0.3, "nitrogen": 0}, "what": "one cell of amorphous Ti₀.₇Hf₀.₃O₂", "formula": "Hf10Ti24O68", "method": "Quenched from the melt with the learned potential PET-MAD, which also gave the vibrations, and relaxed with its cell in r²SCAN (our DFT code). The gap with vibrations is from one snapshot, so its difference from the gap at rest is noisy. A gap is at Γ. It passes over one filled level for every 20 anions, and up to as many empty ones that are spread over fewer than ten atoms. The number of empty levels that are passed over is 0 in r²SCAN, 1 in HSE06, and in dielectric-dependent PBE0 0 at rest and 0 in the snapshot. So those four gaps may not all end on the same level. With no empty level passed over in each, and the same filled ones, the gaps would be 3.23, 4.42, 5.00 and 5.01 eV. Our DFT code is version 0.2.0, and VASP is version 6.6.1, in our patched build r10. PET-MAD gives forces in two ways, as the gradient of its energy and by a quicker direct prediction, which needn't agree with it. This cell was quenched with the gradient, and the glasses in the method's own check against measurements with the direct forces. The optical permittivity is from r²SCAN in VASP.", "check_against_measurements": {"summary": "This method failed its check, against internal photoemission from one group on 12 channels and photoemission from seven groups on silicon. Between channels, a change in the insulator's conduction edge over the channel's valence edge was 0.68 eV off (root mean square), where 0.5 was allowed and predicting no change gives 0.70. A change of insulator was 0.69 eV off for electrons, against 0.64, and 0.87 for holes, against 0.92. Without silica, both were about twice as far off as predicting no change. Against internal photoemission, the conduction edges of insulators other than silica lay 0.5 eV too low on silicon, on average, and 0.5 eV too high on germanium. Barriers for holes were 0.7 eV too high on average, and Al₂O₃'s and HfO₂'s on silicon 0.9 to 2.3 eV too high. Nine of the alloy channels weren't compared, SiGe among them. The channel's gap, which the barrier for electrons subtracts, is unchecked, as are the density, the permittivity and the bonds.", "properties": {}}, "caveats": ["By our own rule, a cell is partly crystallised if its cations' strongest Bragg peak is over half a perfect crystal's. Glassy ones have 0.15 to 0.4 of it, and some lie between.", "The hybrid's gaps of these glasses can miss those of real films by about 2 eV either way. Silica's is 9.9 eV against a measured 8.9 (Afanas'ev and Stesmans, 2000)."], "quench_ps": 13.8, "partly_crystallised": false, "density_g_cm3": 4.89, "optical_permittivity_zz": 4.34, "gap_ev": {"r2scan": 3.227, "hse06": 4.495, "dielectric_dependent_pbe0": 5.003, "dielectric_dependent_pbe0_with_vibrations": 5.009}, "cations": {"Hf": {"anions_around": 6.5, "median_bond_angstrom": 2.127}, "Ti": {"anions_around": 5.208, "median_bond_angstrom": 1.908}}, "largest_force_left_ev_angstrom": 0.061, "structure_from_learned_potential": {"lattice_angstrom": [[11.153, 0.0, 0.0], [0.0, 11.153, 0.0], [0.0, 0.0, 11.153]], "sites_fractional": [["Hf", 0.7681, 0.5826, 0.886], ["O", 0.0766, 0.774, 0.3606], ["Ti", 0.6431, 0.818, 0.7016], ["O", 0.0706, 0.4257, 0.2951], ["Ti", 0.4418, 0.2369, 0.3522], ["O", 0.8449, 0.8621, 0.2787], ["O", 0.8419, 0.8165, 0.6225], ["Ti", 0.2333, 0.3567, 0.2669], ["O", 0.2352, 0.6156, 0.315], ["O", 0.1951, 0.9635, 0.2859], ["O", 0.2705, 0.2027, 0.3132], ["Ti", 0.3947, 0.4657, 0.697], ["O", 0.1635, 0.723, 0.9276], ["O", 0.877, 0.9698, 0.9863], ["O", 0.4571, 0.6577, 0.3905], ["Ti", 0.4427, 0.8585, 0.0542], ["Ti", 0.4485, 0.2024, 0.8188], ["Ti", 0.839, 0.2821, 0.9549], ["Hf", 0.1746, 0.7939, 0.2206], ["Hf", 0.7554, 0.0801, 0.6676], ["O", 0.3064, 0.5053, 0.9542], ["O", 0.4244, 0.7137, 0.9915], ["O", 0.5716, 0.1353, 0.6822], ["O", 0.3128, 0.2379, 0.9031], ["O", 0.7673, 0.247, 0.6], ["O", 0.46, 0.4904, 0.543], ["O", 0.6867, 0.5429, 0.0383], ["O", 0.8514, 0.568, 0.7034], ["O", 0.4938, 0.8781, 0.6937], ["Hf", 0.0588, 0.3598, 0.4895], ["O", 0.9949, 0.8756, 0.8107], ["Ti", 0.3154, 0.6519, 0.8929], ["Ti", 0.9278, 0.1285, 0.3984], ["Hf", 0.037, 0.471, 0.0995], ["O", 0.6484, 0.725, 0.5467], ["O", 0.8726, 0.3948, 0.0702], ["O", 0.3719, 0.8253, 0.2101], ["Hf", 0.6913, 0.0346, 0.9631], ["Hf", 0.2283, 0.0493, 0.4274], ["O", 0.6546, 0.9648, 0.5608], ["Ti", 0.6862, 0.1701, 0.2126], ["O", 0.0861, 0.6369, 0.1523], ["O", 0.7096, 0.9445, 0.7931], ["Ti", 0.8281, 0.3941, 0.6697], ["O", 0.9053, 0.2963, 0.4126], ["O", 0.8841, 0.5596, 0.2179], ["O", 0.741, 0.4542, 0.5256], ["O", 0.5417, 0.1269, 0.9214], ["Ti", 0.4476, 0.8148, 0.3598], ["Ti", 0.9665, 0.059, 0.8707], ["O", 0.6555, 0.5564, 0.3019], ["O", 0.7491, 0.1398, 0.3705], ["O", 0.6602, 0.6953, 0.8059], ["O", 0.5653, 0.2945, 0.4447], ["O", 0.391, 0.3941, 0.2963], ["Ti", 0.489, 0.023, 0.6059], ["O", 0.5251, 0.1643, 0.234], ["O", 0.9599, 0.0852, 0.2475], ["O", 0.7924, 0.1474, 0.8406], ["Ti", 0.7264, 0.3045, 0.434], ["Ti", 0.2715, 0.9799, 0.824], ["O", 0.4043, 0.6127, 0.7617], ["O", 0.1897, 0.3651, 0.1098], ["O", 0.265, 0.6428, 0.5553], ["O", 0.9418, 0.0636, 0.7016], ["O", 0.4065, 0.1034, 0.47], ["O", 0.1334, 0.9506, 0.5614], ["O", 0.7844, 0.3974, 0.8337], ["Ti", 0.219, 0.3783, 0.9027], ["O", 0.0685, 0.4385, 0.9265], ["Hf", 0.6067, 0.5712, 0.4692], ["Hf", 0.7606, 0.8514, 0.4403], ["O", 0.0145, 0.5391, 0.5036], ["Ti", 0.9219, 0.6594, 0.5874], ["O", 0.9793, 0.1997, 0.9561], ["Ti", 0.8983, 0.9569, 0.1651], ["O", 0.5957, 0.8654, 0.3526], ["O", 0.2471, 0.4091, 0.7386], ["O", 0.3602, 0.077, 0.7214], ["Ti", 0.3186, 0.5494, 0.4319], ["O", 0.1332, 0.0472, 0.8601], ["O", 0.8829, 0.9958, 0.4988], ["Ti", 0.2233, 0.7964, 0.5893], ["O", 0.3404, 0.8781, 0.4787], ["O", 0.3402, 0.9486, 0.9668], ["O", 0.4898, 0.3568, 0.7689], ["O", 0.5905, 0.8962, 0.0221], ["O", 0.9785, 0.3532, 0.6523], ["O", 0.0841, 0.1685, 0.4617], ["O", 0.231, 0.4029, 0.4575], ["Hf", 0.0101, 0.6115, 0.3336], ["O", 0.908, 0.6687, 0.9497], ["O", 0.7357, 0.0234, 0.1523], ["Ti", 0.0195, 0.7864, 0.9511], ["O", 0.0583, 0.7473, 0.6235], ["O", 0.7222, 0.2133, 0.0483], ["O", 0.8581, 0.6863, 0.435], ["Ti", 0.9859, 0.911, 0.6416], ["O", 0.7198, 0.3338, 0.2585], ["O", 0.2628, 0.8336, 0.7408], ["Ti", 0.7427, 0.489, 0.1817], ["O", 0.0427, 0.8656, 0.1041]]}, "structure_after_r2scan": {"lattice_angstrom": [[11.216, 0.274, 0.053], [0.274, 11.125, 0.212], [0.053, 0.212, 10.955]], "sites_fractional": [["Hf", 0.7845, 0.5668, 0.8993], ["O", 0.0872, 0.7615, 0.3657], ["Ti", 0.648, 0.8167, 0.714], ["O", 0.0648, 0.4346, 0.2876], ["Ti", 0.4369, 0.237, 0.3527], ["O", 0.8542, 0.8557, 0.2837], ["O", 0.8437, 0.8133, 0.6304], ["Ti", 0.2318, 0.3704, 0.2559], ["O", 0.258, 0.6105, 0.2874], ["O", 0.2, 0.9572, 0.2879], ["O", 0.2668, 0.2103, 0.3056], ["Ti", 0.3961, 0.4695, 0.6992], ["O", 0.1813, 0.7337, 0.9482], ["O", 0.8724, 0.9644, 0.9928], ["O", 0.4548, 0.6676, 0.3969], ["Ti", 0.451, 0.8464, 0.0473], ["Ti", 0.4411, 0.2021, 0.8244], ["Ti", 0.8333, 0.276, 0.955], ["Hf", 0.1824, 0.7877, 0.2205], ["Hf", 0.7522, 0.0776, 0.6695], ["O", 0.3103, 0.5159, 0.9165], ["O", 0.4418, 0.7064, 0.9758], ["O", 0.5672, 0.1352, 0.6876], ["O", 0.304, 0.2427, 0.9061], ["O", 0.7673, 0.2449, 0.6006], ["O", 0.4606, 0.484, 0.5392], ["O", 0.6742, 0.557, 0.0417], ["O", 0.8594, 0.5598, 0.7089], ["O", 0.4961, 0.8831, 0.7112], ["Hf", 0.0569, 0.3573, 0.4806], ["O", 0.9989, 0.8662, 0.823], ["Ti", 0.3309, 0.6693, 0.8701], ["Ti", 0.9268, 0.1303, 0.4017], ["Hf", 0.0239, 0.4907, 0.083], ["O", 0.6486, 0.7298, 0.559], ["O", 0.8641, 0.4121, 0.0461], ["O", 0.3779, 0.8213, 0.2037], ["Hf", 0.6883, 0.0326, 0.9709], ["Hf", 0.2282, 0.0488, 0.424], ["O", 0.6525, 0.9669, 0.5647], ["Ti", 0.6822, 0.1727, 0.218], ["O", 0.0737, 0.6499, 0.1527], ["O", 0.7101, 0.9446, 0.8011], ["Ti", 0.8271, 0.3894, 0.6676], ["O", 0.9011, 0.2994, 0.4084], ["O", 0.8737, 0.5626, 0.2104], ["O", 0.7333, 0.4543, 0.5299], ["O", 0.5358, 0.1264, 0.9324], ["Ti", 0.4488, 0.8233, 0.358], ["Ti", 0.9661, 0.0521, 0.8763], ["O", 0.6518, 0.5636, 0.3116], ["O", 0.7495, 0.1429, 0.3762], ["O", 0.6798, 0.6932, 0.8194], ["O", 0.562, 0.2873, 0.4449], ["O", 0.3912, 0.3961, 0.2926], ["Ti", 0.4876, 0.0256, 0.6136], ["O", 0.5219, 0.165, 0.234], ["O", 0.9571, 0.0869, 0.249], ["O", 0.7903, 0.1458, 0.844], ["Ti", 0.7192, 0.3084, 0.4353], ["Ti", 0.271, 0.9697, 0.8177], ["O", 0.4217, 0.6241, 0.7376], ["O", 0.1899, 0.394, 0.0975], ["O", 0.2604, 0.6377, 0.5404], ["O", 0.9387, 0.0559, 0.7067], ["O", 0.4018, 0.1019, 0.47], ["O", 0.1306, 0.9447, 0.5613], ["O", 0.7737, 0.3914, 0.8298], ["Ti", 0.2169, 0.3891, 0.889], ["O", 0.0642, 0.4414, 0.9105], ["Hf", 0.6017, 0.5823, 0.4806], ["Hf", 0.7584, 0.8546, 0.4451], ["O", 0.0116, 0.5374, 0.5006], ["Ti", 0.9276, 0.6551, 0.5954], ["O", 0.9738, 0.1893, 0.9656], ["Ti", 0.901, 0.9588, 0.1697], ["O", 0.5979, 0.8666, 0.3533], ["O", 0.248, 0.4114, 0.7196], ["O", 0.354, 0.0806, 0.7238], ["Ti", 0.324, 0.5416, 0.4192], ["O", 0.1327, 0.0402, 0.8555], ["O", 0.8805, 0.9948, 0.5045], ["Ti", 0.2228, 0.7886, 0.584], ["O", 0.3409, 0.8782, 0.4829], ["O", 0.3463, 0.9441, 0.96], ["O", 0.4893, 0.3536, 0.7746], ["O", 0.5969, 0.8904, 0.0313], ["O", 0.9773, 0.3426, 0.6472], ["O", 0.0825, 0.1666, 0.4603], ["O", 0.2267, 0.4058, 0.4476], ["Hf", 0.992, 0.6197, 0.3292], ["O", 0.9297, 0.6441, 0.9628], ["O", 0.7341, 0.0241, 0.1626], ["Ti", 0.0299, 0.776, 0.9684], ["O", 0.061, 0.7405, 0.6314], ["O", 0.7175, 0.2167, 0.0515], ["O", 0.8523, 0.6868, 0.4423], ["Ti", 0.9852, 0.9036, 0.6472], ["O", 0.7144, 0.3379, 0.2553], ["O", 0.2671, 0.8163, 0.7418], ["Ti", 0.7315, 0.497, 0.1847], ["O", 0.0482, 0.8742, 0.1078]]}, "run_times": ["r²SCAN and HSE06 on the channel's crystal in our DFT code (8 atoms): 28 s on 16 vCPUs (AMD EPYC).", "melt and quench of the insulator on the channel with PET-MAD, 10 runs (241 atoms): 702 to 1,224 s each on 16 vCPUs (AMD EPYC, Intel Xeon).", "r²SCAN relaxation of the stack in our DFT code, 10 runs (241 atoms): 287 to 960 s each on 16 vCPUs (AMD EPYC, Intel Xeon).", "melt, quench and vibrations of the glass with PET-MAD, on its energy's gradient, 6 runs (102 atoms): 4,078 to 4,319 s each on 4 vCPUs (AMD EPYC).", "r²SCAN relaxation of the glass in our DFT code, 6 runs (102 atoms): 180 to 432 s each on 16 vCPUs (AMD EPYC).", "levels of the glass in our DFT code, once with HSE06 and twice with dielectric-dependent PBE0, 6 runs (102 atoms): 377 to 1,117 s each on 16 vCPUs (AMD EPYC, Intel Xeon)."]}